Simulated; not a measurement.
{"formula": "P2TeS6", "space_group": "R3", "property": "point defect", "of": {"defect": "O on S's site", "site": ["S", "9b", -0.0084, 0.3126, 0.9712]}, "method": {"name": "HSE06 supercell at one k-point, with the atoms held where r²SCAN+rVV10 left them after a search in PBEsol, and corrected for its size", "program": "VASP 6.6.1, with our DFT code for the band gap and the permittivities, and pydefect 0.10.1 for the correction"}, "notes": ["Charges from +2 to −2 were calculated, in a supercell of 54 atoms whose images lie 11.4 Å apart. There, at one mean-value k-point, away from Γ, VASP relaxed 18 defect structures with PBEsol, and then, with r²SCAN+rVV10, the best at each charge that the defect held. A relaxation stops, often at its first step in the second functional, once it is predicted to gain under 4 meV more in the first or 8 meV in the second, and that gain is counted. One that runs out of steps may have up to 50 meV left. The size correction (after Kumagai and Oba) uses a static permittivity of 6 to 32 by axis. Of two sites it is on the one that is lowest at a charge of 0, by 0.00 eV in PBEsol. Its other charges were started only there, and on another site its levels may differ.", "An electron that might trap itself beside it wasn't sought. Only the nearest neighbours are listed, so longer bonds may be left out.", "The remaining notes are on the crystal's structure and ground state.", "The gap in r²SCAN+rVV10 is typically 20 to 30% too narrow, by our tests.", "With spin–orbit coupling a gap in r²SCAN+rVV10 is usually too narrow, so it needn't be nearer the real one than the gap without."], "caution": "Some of these results are doubtful; see the notes after them.", "values": {"host_band_gap_eV": 1.99, "stable_charges": null, "transition_levels": [{"charges": "0/-2", "above_valence_band_eV": null, "below_conduction_band_eV": null}]}, "structure": {"cell": {"a": 6.141, "c": 19.541}, "sites": [["P", "3a", 0, 0, 0], ["P", "3a", 0, 0, 0.1136], ["Te", "3a", 0, 0, 0.3896], ["S", "9b", 0, 0.6828, 0.1427], ["S", "9b", -0.0084, 0.3126, 0.9712]], "relaxed_in": "r²SCAN+rVV10", "starting_structure": "a guess, made by putting other elements into another crystal's structure, and relaxing or resizing it with learned potentials"}, "ground_state": {"method": "r²SCAN+rVV10", "program": "our DFT code", "energy_above_hull_meV_per_atom": 0, "magnetic_order": "none"}, "notes_on_the_results": {"notes": ["VASP then ran HSE06 on three of the defect's structures and on the perfect cell, with the atoms held. Those are the states that were stable in r²SCAN or might become so, and the hybrid hasn't tested any other charge. The valence-band top is the perfect cell's highest level, moved by r²SCAN's step from its k-point to the true top, and the gap of 2.0 eV is HSE06's by our DFT code. These values leave out spin–orbit coupling, which narrows the ground state's gap by 0.17 eV.", "The study in r²SCAN has these doubts. At a charge of −1, but for the move of the conduction-band bottom to HSE06's, electrons are bound hardly more deeply than in the perfect crystal, if at all, and may lie on the host. So that charge isn't counted. Whether a charge more negative than 0 is stable isn't known, since that turns on an energy that this method can't give. The hybrid ran only on its structures, so a level beside a charge of −1 isn't settled here either.", "As the Fermi level rises through the gap, the defect's charge seems to go from 0 to −2. (0/−2) isn't settled, and came out 1.38 eV above the valence-band top and 0.61 eV below the conduction-band bottom. It takes more than one electron at once, but there the charge −1 lies 0.04 eV higher, so near that a negative U isn't shown. No positive state was found to be stable in the gap.", "Counting from the valence-band top, the study from r²SCAN+rVV10's energies, in the same gap, has (0/−1) at 1.28 eV; (−1/−2) at 1.31 eV. Not all of that study's levels are settled.", "At a charge of 0, it has 1 P at 1.53 Å, where S had 1 P at 2.03 Å, and lies 0.6 Å off the site. At a charge of −2, it has 1 P at 1.48 Å, where S had 1 P at 2.03 Å, and lies 0.8 Å off the site.", "At a charge of −1, HSE06 leaves a force of 0.8 eV/Å, net of any in the perfect cell, on an atom of a localised state that misses being stable by 0.04 eV, so that state might gain up to some tenths of an eV by relaxing.", "At a charge of −2 at least one starting structure didn't settle, or rearranged the whole cell, and is left out."], "on_the_method": {"known_error": "This sort of defect wasn't checked systematically, but donors' levels deeper than 0.1 eV were 0.3 eV from measured ones on average, and anion vacancies' 0.5 eV."}}, "run_times": {"this_property": ["Our DFT code, r²SCAN single point, 2 runs (9 atoms): 8 s (4×4×4 k-mesh) and 14 s (200 k-points) on 4 vCPUs (AMD EPYC).", "Our DFT code, r²SCAN single point with band energies, 3 runs (9 atoms, 4×4×4 k-mesh): from 30 s (bands at 30 k-points) to 37 s (bands at 49 k-points) on 4 vCPUs (Intel Xeon), summing to 1.7 min.", "Our DFT code, HSE06 single point with band energies (9 atoms, 4×4×4 k-mesh, bands at 3 k-points): 92 s on 16 vCPUs (AMD EPYC).", "Our DFT code, r²SCAN single point with band energies (9 atoms, 98 k-points, bands at 4 k-points): 6 s on 4 vCPUs (AMD EPYC).", "Our DFT code, r²SCAN DFPT Γ-point phonons, permittivity and Born charges with their ground state (9 atoms, 81 k-points, further k-points of its own for the field's response): 22 s on 16 vCPUs (AMD EPYC).", "pydefect, finite-size charge corrections, 27 runs: 2 to 6 s each on 4 vCPUs (AMD EPYC), summing to 78 s.", "Its runs, timed or not, include those on the perfect crystal, and the semilocal search for the defect's structures."]}}